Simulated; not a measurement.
{"formula": "La2Au4ZnAl3", "space_group": "P-4m2", "property": "orbital make-up of the electronic states", "method": {"name": "r²SCAN, with Löwdin's projections of the states", "program": "our DFT code", "known_error": "In our tests on 61 crystals, our DFT code and VASP agreed within 0.05 eV on a centre and 1 point on a share nine times in ten, but another choice of orbitals often changes a share by 10 to 60% of itself, and typically moves a centre by 0.1 eV, or by 0.3 for an early metal's d and 0.7 for a metal's p."}, "notes": ["Our DFT code projects the states on free atoms' orbitals, made orthogonal by Löwdin's method, and our own script averages over energy, so counts and shares are approximate.", "A shell's centre is the mean energy of the middle 80% of its filled states, over all its element's atoms, and its marks are the means around their 10% and 90% points. Its count includes its share of the bonds, so a formally empty shell has one too.", "In our tests against measurement (in arXiv:1505.05245 and arXiv:2007.11150), r²SCAN put the d states of Zn and Cd 1.6 to 3.2 eV too high.", "Energies are from the Fermi level, and states are counted down to −12 eV, or −17 for La 5d, Zn 3d and Al 3p. A shell may have gaps between its marks, so its centre is a mean and needn't be a level. Weight in a distant band can pull a mark far out, and the centre too.", "Densities of states are of both spins, and are converged to about 5%, except beside narrow peaks and in dips. Those at the Fermi level are averaged over about 0.1 eV, so beside a steep edge they take in its tail.", "The rest of the states lies in shells that aren't named, such as most elements' outer s, or in no orbital, as between the atoms. Most metals' empty p shells aren't projected on, so their neighbours' counts and shares take in part of that weight.", "The d shell of La is wide enough to take in part of the neighbours' states, so its weight in the filled states and at the Fermi level can be too high.", "The f shell of La is empty in the free atom, so its count is mixed in from other states, and its weight in the filled states and at the Fermi level depends much on the projection.", "These states are calculated without spin–orbit coupling, which would split Au 5d."], "structure": {"cell": {"a": 4.471, "c": 10.401}, "sites": [["La", "2g", 0, 0.5, 0.2533], ["Au", "1a", 0, 0, 0], ["Au", "1b", 0.5, 0.5, 0], ["Au", "2g", 0, 0.5, 0.6302], ["Zn", "1c", 0.5, 0.5, 0.5], ["Al", "1d", 0, 0, 0.5], ["Al", "2g", 0, 0.5, 0.8724]], "relaxed_in": "r²SCAN", "starting_structure": "a calculated one from the Alexandria database"}, "values": {"filled_shells": {"La 5d": {"electrons_per_atom": 2.2, "centre_eV": -2.29, "lower_mark_eV": -6.6, "upper_mark_eV": -0.2}, "La 4f": {"electrons_per_atom": 0.2, "centre_eV": -1.91, "lower_mark_eV": -5.6, "upper_mark_eV": -0.2}, "Au 5d": {"electrons_per_atom": 9.6, "centre_eV": -5.25, "lower_mark_eV": -6.4, "upper_mark_eV": -4.1}, "Zn 3d": {"electrons_per_atom": 10.0, "centre_eV": -7.39, "lower_mark_eV": -7.6, "upper_mark_eV": -6.3}, "Al 3p": {"electrons_per_atom": 2.4, "centre_eV": -2.87, "lower_mark_eV": -6.5, "upper_mark_eV": -0.4}}, "states_at_the_fermi_level_per_eV_per_atom": 0.58, "mean_states_per_eV_per_atom_in_ranges_from_the_fermi_level": {"−1.5 to 0 eV": 0.52, "−0.3 to 0 eV": 0.57, "0 to 0.3 eV": 0.59, "0 to 1.5 eV": 0.39}, "shares_at_the_fermi_level_percent": {"La 5d": 41, "Al 3p": 30, "Au 5d": 7, "La 4f": 3, "the rest": 18}, "states_at_the_fermi_level_per_eV_per_atom_of_its_element": {"La 5d": 1.18, "La 4f": 0.093, "Au 5d": 0.11, "Zn 3d": 0.01, "Al 3p": 0.58}}, "ground_state": {"method": "r²SCAN", "program": "our DFT code", "energy_above_hull_meV_per_atom": 7, "magnetic_order": "none"}, "notes_on_the_results": {"notes": ["Within 1.5 eV of the Fermi level the density of states, per eV and atom and averaged over about 0.1 eV, is highest (0.68) at −0.35 eV. It stays above half of that from −1.38 to +0.83 eV. Within 1.5 eV of the Fermi level it is lowest (0.30) at +1.45 eV."]}, "run_times": {"this_property": ["Our DFT code, r²SCAN single point with density of states (10 atoms, 256 k-points, 1,575-point k-mesh for the density of states): 30 s on 16 vCPUs (AMD EPYC)."]}}